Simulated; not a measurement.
{"formula": "BaSiF6", "space_group": "R-3m", "property": "electric field gradients and quadrupole couplings", "method": {"name": "r²SCAN", "program": "dft", "known_error": "In our tests on 74 crystals, 83 quadrupole couplings of various elements lay typically 10% from the measured ones, and within 25% four times in five, though small ones can be far off."}, "notes": ["The gradients are for atoms at rest. Vzz is the tensor's principal value of largest size. A coupling is the size of eQVzz/h, for the isotope's tabulated quadrupole moment Q (Stone, IAEA, INDC(NDS)-0833, 2021).", "The remaining notes are on the crystal's structure and ground state.", "The gap of a halide in r²SCAN is typically 25 to 35% too narrow, by our tests."], "values": {"sites": {"Ba": {"Vzz_1e21_V_per_m2": 1.02, "asymmetry": 0.0, "Vzz_axis": "along c", "isotope": "137Ba", "quadrupole_coupling_size_MHz": 5.85, "highest_NQR_line_MHz": 2.92}, "Si": {"Vzz_1e21_V_per_m2": -0.24, "asymmetry": 0.0}, "F": {"Vzz_1e21_V_per_m2": 11.9, "asymmetry": 0.3}}}, "structure": {"cell": {"a": 7.199, "c": 6.98}, "sites": [["Ba", "3a", 0, 0, 0], ["Si", "3b", 0, 0, 0.5], ["F", "18h", 0.1099, 0.8901, 0.643]], "relaxed_in": "r²SCAN", "starting_structure": "a measured one from the Crystallography Open Database"}, "ground_state": {"method": "r²SCAN", "program": "dft", "energy_above_hull_meV_per_atom": 0, "magnetic_order": "none"}, "run_times": {"this_property": ["r²SCAN single point with electric field gradients (8 atoms, 432 k-points): 8 s on 4 vCPUs (Intel Xeon)."]}}